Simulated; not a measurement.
{"formula": "Al4Cr2O9", "space_group": "P-3c1", "property": "band gap and magnetic moments under pressure", "method": {"name": "r²SCAN+U (U = 1 eV on Cr), from cells of slightly less and more volume with the shape and atoms relaxed, at 0 K", "program": "dft", "known_error": "In our tests of r²SCAN on nine mostly stiff crystals without moments, the gap's dE/d ln V was on average 1.0 eV from the measured one and its dE/dP 7 meV per GPa, though a soft crystal's error per GPa can be many times that, and those tests say nothing of a magnet's slopes."}, "notes": ["The remaining notes are on the crystal's structure and ground state.", "In our tests on oxides, the gap in r²SCAN with a U missed measured ones by 0.5 eV on average, and was about as often too wide as too narrow.", "r²SCAN+U can choose the wrong magnetic order, or give one to a crystal that really has none."], "structure": {"cell": {"a": 4.843, "c": 13.16}, "sites": [["Al", "4d", "1/3", "2/3", 0.019], ["Al", "4d", "1/3", "2/3", 0.3176], ["Cr", "4c", 0, 0, 0.1505], ["O", "6f", 0.3191, 0, 0.25], ["O", "12g", 0.0279, 0.3724, 0.9179]], "relaxed_in": "r²SCAN+U (U = 1 eV on Cr)", "starting_structure": "a calculated one from the Alexandria database"}, "values": {"gap_slope_with_pressure_meV_per_GPa": 12.2, "gap_slope_with_log_volume_eV": -3.05, "least_direct_gap_slope_with_log_volume_eV": -2.92, "log_moment_slope_with_log_volume": 0.19, "hydrostatic_bulk_modulus_GPa": 249}, "ground_state": {"method": "r²SCAN+U", "program": "dft", "energy_above_hull_meV_per_atom": 16, "band_gap_eV": 3.87, "magnetic_order": "antiferromagnetic"}, "notes_on_the_results": {"notes": ["With 2% less and more volume (steps of 0.02 in ln V), and the shape and atoms relaxed, in the same magnetic order, the pressure changes by +5.19 and −4.78 GPa, which is a bulk modulus of 249 GPa. Each 1% of volume changes a by 0.32% and c by 0.36%.", "The r²SCAN+U gap changes by +61 meV when squeezed and by −61 meV when stretched, so dE/d ln V is −3.05 eV and dE/dP is 12.2 meV per GPa.", "The least direct gap changes by +58 meV when squeezed and by −59 meV when stretched, so its dE/d ln V is −2.92 eV and its dE/dP is 11.7 meV per GPa.", "The integral of the spin density's size, which is 0.42 μB per atom, changes by −0.37% when squeezed and by +0.37% when stretched, so d ln m/d ln V is 0.19."]}, "run_times": {"this_property": ["r²SCAN+U relaxation in a fixed cell, 7 runs (60 atoms, 72 k-points, spin-polarised): from 34 s (1 step) to 82 s (5 steps) on 16 vCPUs (AMD EPYC), summing to 6.7 min.", "r²SCAN+U single point with band energies, 3 runs (60 atoms, 72 k-points, bands at 36 k-points, spin-polarised): 54 to 61 s each on 16 vCPUs (AMD EPYC), summing to 2.9 min.", "Together these used 2.6 vCPU-hours."]}}